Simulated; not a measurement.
{"step": "CH3NC(CH2)N* → CH2NC(CH2)N* + H*", "face": "NiSi₂(111)", "about": "Part of a network of reactions for the thermal atomic layer deposition of NiSi2 on itself. The slab was cut from the crystal at rev-vdW-DF2's lattice (a = 5.437 Å), and is 10.9 Å thick, with its lowest 50% of atoms held and Si outermost. In rev-vdW-DF2 it had the lowest surface energy of 18 endings of 9 low-index faces that aren't polar, each in its smallest cell, at chemical potentials midway between those of the film's equilibria with its two neighbouring solids. In rev-vdW-DF2's tests of this slab with Cl, CO and an adatom, a finer k-mesh than the energies' moved an energy of adsorption by up to 0.02 eV (2.5%), a wider cell (where the site was the same) by 0.009 eV (1.1%), and more held layers by 0.01 eV (1.2%), where the percentages are of those energies' mean size.", "method": "Plane-wave PAW DFT in our DFT code. rev-vdW-DF2 made the structures and vibrations, from starts that learned potentials proposed, and r²SCAN+rVV10, optB88-vdW and RPBE are single points on those structures. optB88-vdW is close kin to rev-vdW-DF2, so their agreement shows little, and RPBE has no dispersion, so it binds large fragments too weakly. A star marks what is adsorbed. Each fragment is alone in its cell on a clean face, where a film that grows is crowded and rough. Energies are electronic, with no zero-point energy unless they say so. The slab is Ni36Si72, with its lowest 54 atoms held, in a cell of 1.15 nm² by 27.5 Å, with a dipole correction. Its k-mesh is 2×2 shifted for structures and 3×3 shifted for energies, which are extrapolated from a Gaussian smearing of 0.2 eV. Each energy had a search for lower electronic states. rev-vdW-DF2's also tested for a magnet, and the other methods have spin only where it found one. Wavenumbers are with the slab held still, so by the reduced mass the stretch of a bond to one of its atoms is too low, by up to about half where that atom is much the lighter. Reactants and products are each at their lowest found, and apart, from runs that aren't among those timed here. Atoms count as bonded within 1.22 times the sum of their covalent radii plus 0.1 Å, and hollows of different stacking aren't told apart.", "search": "The learned potential PET-MAD began 18 scans and 40 guesses with the bonds half made, and refined the lowest, which it also tried at 24 other places. Another learned potential climbed from 32 copies of the lowest tops. DFT tried 4 of the lowest paths, and a lower one may exist. Moves between sites and conformers are taken to be faster than the step. One calculator jumped between all these structures, which is the likely cause of any warning on its trajectory's energy.", "known_errors": ["Against 15 barriers of small molecules on Ru, Rh, Ir and NiAl, derived from measurements (three are those of functionals that match molecular beams, one of them RPBE), the mean absolute error was 0.41 eV (46% of the mean size) in rev-vdW-DF2, 0.50 (55%) in r²SCAN+rVV10, 0.35 (39%) in optB88-vdW and 0.16 (18%) in RPBE. On average rev-vdW-DF2 put the 7 from the gas 0.56 eV (77%) too low, the 5 splittings on the surface 0.29 eV (31%) too low and the 3 recombinations 0.28 eV (22%) too high. In rev-vdW-DF2, 29 differences between them of over 0.2 eV (0.87 on average) were 58% off, and 86% had the right sign. So rev-vdW-DF2 missed our pass mark (0.2 eV and 25%, with differences under 50% off and 85% right in sign). RPBE met it. Trends between faces are barely tested. No measured case had a halogen, a precursor or a large ligand, or was on Mo or a silicide.", "A random 162 steps were searched again on PET-MAD alone, about three times as hard and from another seed. In rev-vdW-DF2 its top was over 0.1 eV lower (about 14% of a typical barrier) in 24, and that much higher in 11. Only 10 of the lower ones were converged saddles that lead to the products, and those were at most 0.5 eV lower.", "As a test of the program alone, VASP made r²SCAN+rVV10 single points on the same structures for 1099 steps of smaller fragments without spin. Its barriers differed from our DFT code's by a mean 0.004 eV (0.6% of their mean size), and by at most 0.03."], "outcome": "The top is a saddle that was converged on DFT's forces, with a negative curvature along its mode. DFT relaxations from its two sides gave the structures before and after it. Those could stop at 0.05 eV/Å, so either may be a shelf and no true minimum.", "top_above_the_reactants_eV": {"rev-vdW-DF2": 1.25, "r²SCAN+rVV10": 1.3, "optB88-vdW": 1.23, "RPBE": 1.24, "range": "0.07 eV, 6% of their mean size (0.07 eV without RPBE)"}, "reaction_energy_eV": {"rev-vdW-DF2": 0.59, "r²SCAN+rVV10": 0.44, "optB88-vdW": 0.56, "RPBE": 0.57, "range": "0.15 eV, 28% of their mean size (0.15 eV without RPBE)", "signs": "agree"}, "rates": {"about": "By transition-state theory, at kT/h over the highest in free energy of the top and the two sides, with no tunnelling, diffusion or count of equivalent paths. Where two fragments meet, a constant is per site, and is to be multiplied by both coverages. The adsorbate's atoms vibrate harmonically on a rigid slab, with imaginary modes and those under 50 cm⁻¹ raised to that, which understates the entropy of what is loosely bound.", "°C": [200, 300, 400], "forward": {"rev-vdW-DF2_zero_point_change_to_the_top_eV": -0.2, "rev-vdW-DF2_prefactor_over_the_top_at_300_°C_per_s": "6.3e+12", "log10_rate_constant_per_s": {"rev-vdW-DF2": [1.5, 3.6, 5.0], "r²SCAN+rVV10": [0.9, 3.1, 4.6], "optB88-vdW": [1.7, 3.7, 5.1], "RPBE": [1.6, 3.6, 5.0], "range": [0.8, 0.6, 0.5], "range_without_RPBE": [0.8, 0.6, 0.5]}}, "backward": {"rev-vdW-DF2_zero_point_change_to_the_top_eV": -0.07, "rev-vdW-DF2_prefactor_over_the_top_at_300_°C_per_s": "1.0e+13", "log10_rate_constant_per_s": {"rev-vdW-DF2": [6.7, 7.8, 8.7], "r²SCAN+rVV10": [4.5, 6.1, 7.2], "optB88-vdW": [6.6, 7.8, 8.6], "RPBE": [6.5, 7.7, 8.5], "range": [2.2, 1.7, 1.5], "range_without_RPBE": [2.2, 1.7, 1.5]}}}, "in_rev-vdW-DF2": {"apart": {"CH3NC(CH2)N*": "C to 1 Si; N to 1 Ni and 1 Si; N to 1 Si", "CH2NC(CH2)N*": "C to 1 Si (×2); N to 1 Ni and 1 Si", "H*": "H to 1 Si"}, "along_the_path": {"before": {"eV_against_the_top_on_the_structures_mesh": -1.26, "parting_C7–H9_Å": 1.11, "bonded": "C to 1 Si; N to 1 Ni and 1 Si; N to 1 Si"}, "top": {"eV_against_the_top_on_the_structures_mesh": 0.0, "parting_C7–H9_Å": 1.89, "bonded": "C to 1 Si; N to 1 Si (×2); H to 1 Si"}, "after": {"eV_against_the_top_on_the_structures_mesh": -0.11, "parting_C7–H9_Å": 3.2, "bonded": "C to 1 Si; N to 1 Si (×2); H to 1 Si"}}, "at_the_top": {"bonds_to_the_slab_Å": {"C1–Si(s)": [1.98], "N5–Si(s)": [1.75], "N6–Si(s)": [1.88], "H9–Si(s)": [1.61]}, "own_bonds_Å": {"C1–C4": 1.49, "C4–N5": 1.29, "C4–N6": 1.46, "N6–C7": 1.33}, "bader_charge_e": -2.25, "bader_charges_e": {"C1": -0.54, "C4": 0.95, "N5": -1.53, "N6": -1.36, "C7": 0.48}, "work_function_eV": {"clean": 4.74, "with_it": 4.16}, "largest_move_of_a_slab_atom_Å": 0.25, "wavenumbers_cm-1": "451i 123 159 192 285 344 360 426 447 478 572 607 681 726 769 787 873 991 1014 1105 1165 1272 1394 1408 1459 1494 2980 3033 3047 3143", "structure_Å": "C1 0.00 0.00 1.88; H2 -0.25 0.96 2.33; H3 0.87 -0.45 2.37; C4 -1.18 -0.90 1.75; N5 -2.39 -0.54 1.50; N6 -0.89 -2.33 1.66; C7 0.02 -2.94 2.43; H8 0.06 -4.03 2.38; H9 1.66 -2.90 1.50; H10 0.43 -2.42 3.30; Si(s) 0.49 0.30 -0.02; Si(s) -3.17 0.25 0.15; Si(s) -1.37 -2.99 -0.03; Si(s) 2.33 -2.99 0.04"}}, "run_times": ["a search for a fragment's poses with the learned potential PET-MAD (118 atoms): 966 s on 16 vCPUs (AMD EPYC).", "a search for a step's saddles with the learned potential PET-MAD (118 atoms): 1,094 s on 16 vCPUs (AMD EPYC).", "rev-vdW-DF2 search for a saddle and its ends in our DFT code, with the learned potential PET-MAD choosing the steps, 2 runs (118 atoms): 391 to 850 s each on 16 vCPUs (AMD EPYC).", "rev-vdW-DF2 relaxation of a slab in our DFT code (108 atoms): 33 s on 16 vCPUs (AMD EPYC).", "rev-vdW-DF2 single point on a slab in our DFT code, with a search for lower electronic states, 3 runs (108 to 118 atoms): 26 to 491 s each on 16 vCPUs (AMD EPYC).", "r²SCAN+rVV10 single point on a slab in our DFT code, with a search for lower electronic states, 2 runs (108 to 118 atoms): 128 to 261 s each on 16 vCPUs (AMD EPYC, Intel Xeon).", "optB88-vdW single point on a slab in our DFT code, with a search for lower electronic states, 2 runs (108 to 118 atoms): 47 to 74 s each on 16 vCPUs (AMD EPYC).", "RPBE single point on a slab in our DFT code, with a search for lower electronic states, 2 runs (108 to 118 atoms): 45 to 139 s each on 16 vCPUs (AMD EPYC, Intel Xeon).", "searches for saddles and their ends with a learned potential, and not DFT (118 atoms): 9 s on one shared H100.", "rev-vdW-DF2 force constants of an adsorbate by finite differences in our DFT code, 2 runs (118 atoms): 480 to 519 s each on 16 vCPUs (AMD EPYC)."]}